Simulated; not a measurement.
{"film": "amorphous Ga–Zn oxide (Ga:Zn = 2:1)", "defect": "one H in an oxygen vacancy", "method": "Plane-wave PAW DFT in VASP 6.6.1, with the potentials In_d, Ga_d_GW, Zn, O and H, at 450 eV, in a periodic amorphous cell of about 72 metal atoms, made self-consistent at the one k-point (¼, ¼, ¼). Each run begins with a rough one in PBEsol, which in a charged cell gives a BRMIX warning, as it starts from neutral atoms. Every run is a single point at a structure that r²SCAN relaxed in our DFT code, in a cell that a learned potential had quenched. A defect's structure is a minimum from a search about one site. It needn't be the lowest there, nor its charge the stable one. The cell has one defect for about 100 O, and a uniform background cancels any charge. Its O are matched to the perfect film's by the least movement, which also names any vacant site, and a distance from the defect is from the nearest of that site and its H. r²SCAN and LAK are meta-GGAs, and HSE06 is a screened hybrid. A shift is a core electron's binding energy, as XPS sees it, less its element's mean in the perfect cell. An initial-state shift has no hole, and is that of the depth of r²SCAN's 1s level, for the metals too. A shift with the hole comes from the cost in total energy of taking an electron from one atom's O 1s, In 3d, Ga 2p or Zn 2p shell and out of the cell, while the valence electrons relax, without spin, and the atoms and the other core electrons are held. That cost less the 1s level's depth is set against its mean over eight O, or two atoms of that metal, drawn at random from the perfect cell, and the difference is added to the initial-state shift. A defect's cell is aligned with the perfect one on the levels of the half of the atoms that lie furthest from the defect. The atoms described are any hydroxyl's O, the nearest metal to any H on metal and, where electrons are trapped, the nearby metal or pair of metals whose spheres gain most s electrons in r²SCAN. Beside an H, those must also match the metals that hold the electrons in our DFT code. If that leaves no O or no metal, the most changed one is added, which is that within 4 Å whose 1s level the defect moves most, up or down. In, Ga and Zn count as bonded to O within 2.65, 2.35 and 2.5 Å, and to H within 2.45, 2.2 and 2.25, and H to O within 1.3.", "film's_making": "The film is modelled by 8 cubic, periodic and stoichiometric cells of 168 atoms, with no surface and no hydrogen of their own. A learned potential cooled each from a melt, at 10 K/ps from 1,900 to 700 K, at no pressure. r²SCAN relaxed the cells to zero pressure, though a cube keeps a shear stress of about 1 GPa, and aged them: it put a vacancy (neutral, and +2) or a proton at each O, or a hydride beside each metal atom, relaxed, undid that and relaxed again, and kept any form that was over 0.04 eV lower with no O–O or metal–metal bond. A wider search can still find lower ones. A sputtered or ALD film isn't made so, and its structure may differ.", "known_errors": "An initial-state shift can have the wrong sign beside a defect: in our first 450 or so defects, r²SCAN's hole added 0.4 to 1.0 eV at a hydroxyl, and took 0.3 to 1.0 eV from a metal with trapped electrons, 0.2 ± 0.1 from a hydride's metal and 0.1 ± 0.2 from an O beside a vacancy. Beside a charged defect that was alone, with no free carriers, the shifts would be roughly 0.2 eV higher for each positive charge and lower for each negative one, which can be 100% of them, and that isn't added. The few drawn atoms leave the zero of the shifts with a hole unsure by about 0.04 eV, or 8% of a shift of 0.5 eV. In five defects' cells, a cutoff of 600 eV or four k-points moved r²SCAN's shifts by at most 0.01 eV, or 2% of their mean size. Between gases, such shifts were within about 5% of those of PySCF with all electrons, though each metal had only two or three gases. No larger cell was tried, and no second code has repeated a film.", "lab_check": "Against hydroxyls' measured O 1s shifts in eight crystalline hydroxides and oxyhydroxides, r²SCAN's were 14% (0.16 eV) off on average, mostly too small, which passes our bar of 25%. LAK's and HSE06's were 12% off. In amorphous InGaZnO₄, ZnGa₂O₄ and ZnAl₂O₄, seven separations of O 1s from a metal's line, less the same in that metal's own oxide, were 92% (0.23 eV) off in r²SCAN, which misses that bar, though the sources themselves scatter by 0.1 to 0.3 eV. The shifts of metal–metal bonds in GaSe and InSe had the right sign and were 33% too small, but are too few for a test. No shift at a vacancy or a hydride was checked.", "series": "XPS shifts: single H atoms in oxygen vacancies in amorphous Ga–Zn oxide (Ga:Zn = 2:1)", "cell": {"name": "cell 4, site 104", "atoms_with_no_defect": "Ga48 Zn24 O96", "side_Å": 12.8, "film's_density_g/cm³": 5.08}, "charge": "+1", "hydrogen_is": "H on metal", "metals_about_the_vacant_site_in_the_perfect_film": "Ga2Zn", "atoms_within_4_Å_of_the_defect_or_described_below,_by_their_numbers_in_this_cell,_xyz_in_Å": "the vacant site: -0.04 -0.39 -0.10; H 167: 0.00 0.00 0.00; Ga 34: -1.16 0.87 -0.56; O 102: -1.72 0.12 -2.17; O 99: -0.97 2.35 1.15; O 87: 2.27 -1.09 1.38; Ga 32: 2.79 0.46 0.57; O 158: 1.89 1.80 1.46; O 153: -2.91 0.66 0.26; Zn 61: 0.88 -1.09 2.67; O 106: 1.54 -2.73 -1.13; O 81: 2.73 0.13 -1.25; O 84: -0.87 2.57 -1.34; O 117: -0.31 0.30 3.12; Ga 47: 2.14 -1.32 -2.18; Ga 13: 0.35 1.91 2.51; Ga 43: -0.50 0.19 -3.50; O 136: 0.10 -2.88 2.43; O 139: -2.63 -1.53 2.06; O 116: 0.97 -0.90 -3.49; Ga 16: -2.70 1.93 1.59; Ga 17: -3.62 -1.02 0.58; O 163: -3.50 -2.01 -0.93; Zn 70: -2.89 -1.33 -2.64; Ga 10: -1.73 -3.09 2.30", "about_this_form": ["The film doesn't go back once this defect is undone, so its changes include a lasting rearrangement."], "atoms": [{"line": "O 1s of atom 87", "is": "the most changed O within 4 Å", "neighbours_(and_how_many_O_each_metal_has)": "Ga at 1.83 Å (4 O), Zn at 1.89 Å (4 O), Zn at 1.90 Å (4 O)", "from_the_defect_Å": 2.83, "in_the_perfect_film": "Ga at 1.82 Å (4 O), Zn at 1.85 Å (4 O), Zn at 1.91 Å (4 O)", "moved_from_there_Å": 0.37, "initial-state_shift_in_r²SCAN_eV": -0.24, "of_which_the_change_from_the_perfect_film_eV": 0.73, "shift_with_the_hole_eV": {"r²SCAN": -0.24, "LAK": -0.28, "HSE06": -0.26}}, {"line": "Ga 2p of atom 34", "is": "the nearest metal to an H on metal", "neighbours": "O at 1.86, 1.90, 1.95 and 2.27 Å; H at 1.55 Å; nearest metal Ga at 2.86 Å", "from_the_defect_Å": 1.55, "in_the_perfect_film": "O at 1.84, 1.88, 1.89, 1.91 and 2.25 Å; nearest metal Ga at 2.84 Å", "moved_from_there_Å": 0.12, "initial-state_shift_in_r²SCAN_eV": -0.18, "of_which_the_change_from_the_perfect_film_eV": -0.23, "shift_with_the_hole_eV": {"r²SCAN": -0.21, "LAK": -0.19, "HSE06": -0.27}}], "other_atoms_within_4_Å": {"columns": "the atom (and its neighbours), its distance from the defect in Å, its initial-state shift in r²SCAN, and the change in that from the perfect film, in eV", "rows": ["O 102 (Ga2Zn) 2.72 -0.37 -0.20", "O 99 (Ga4) 2.79 0.12 -0.10", "Ga 32 (4 O) 2.88 0.04 0.44", "O 158 (Ga2Zn) 2.99 -0.11 0.11", "O 153 (Ga3) 2.99 0.25 -0.16", "Zn 61 (4 O) 3.00 0.01 0.88", "O 106 (Ga2Zn) 3.01 0.29 0.33", "O 81 (Ga2Zn) 3.01 0.14 0.52", "O 84 (Ga3) 3.03 -0.14 -0.12", "O 117 (GaZn2) 3.15 -0.19 0.60", "Ga 47 (4 O) 3.15 0.10 0.47", "Ga 13 (4 O) 3.17 -0.14 0.17", "Ga 43 (4 O) 3.48 -0.04 0.07", "O 136 (Ga2Zn) 3.54 0.27 0.10", "O 139 (Ga2Zn, was Ga2) 3.55 0.24 0.55", "O 116 (Ga3, was Ga2Zn) 3.57 -0.04 0.27", "Ga 16 (4 O) 3.68 0.03 -0.16", "Ga 17 (4 O) 3.69 0.09 0.15", "O 163 (GaZn2) 3.91 -0.29 -0.06", "Zn 70 (4 O, was 3 O) 3.93 0.01 -0.33", "Ga 10 (4 O) 3.99 0.11 0.17"]}, "initial-state_shifts_in_r²SCAN_of_the_cell's_95_O": {"mean_change_from_the_perfect_film_of_the_13_within_4_Å_eV": 0.2, "greatest_eV": {"here": 1.02, "at_the_same_sites_in_the_perfect_film": 1.01}, "number_over_+0.8_eV": {"here": 2, "at_the_same_sites_in_the_perfect_film": 1}}, "rough_addition_to_the_shifts_beside_the_defect_if_it_were_alone,_with_no_background_or_free_carriers,_as_a_point_charge_in_the_film's_calculated_static_permittivity_eV": 0.25, "mean_seconds_for_one_hole_on_16_vCPUs,_with_the_last_two_starting_from_r²SCAN's_orbitals": {"the start in PBEsol": 248, "r²SCAN": 314, "LAK": 340, "HSE06": 2758}, "run_times": ["r²SCAN ground state, with core levels and field gradients, in VASP, 2 runs (168 atoms): 364 to 762 s each on 16 vCPUs (AMD EPYC, Intel Xeon).", "single points with a core hole in r²SCAN, then LAK, then HSE06, in VASP, 2 runs (168 atoms): 3,623 to 3,702 s each on 16 vCPUs (AMD EPYC).", "LAK ground state, with core levels and field gradients, in VASP (168 atoms): 575 s on 16 vCPUs (Intel Xeon).", "HSE06 ground state, with core levels and field gradients, in VASP (168 atoms): 2,755 s on 16 vCPUs (AMD EPYC)."]}